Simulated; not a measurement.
{"formula": "Pd2SnSi", "space_group": "Pmn2_1", "property": "relaxed structure and formation energy", "method": {"name": "r²SCAN", "program": "dft", "known_error": "On alloys and other crystals with few anions or none in our tests, it missed measured formation enthalpies by 0.05 eV per atom and volumes by 1.5% on average. Its competing phases and elements may have used any of our builds. Put on one zero, their energies agreed within 0.13 meV per atom in nine of ten, but about one magnetic run in fifty ended in another state."}, "notes": ["A learned potential took the relaxation's first steps, and DFT finished it. No distortion of lower symmetry was looked for, except any that an order of spins or orbitals brings, so the crystal may be unstable against one.", "The values with spin–orbit coupling rest on a further run, with no atom moved. All the others leave it out.", "The hull is built from a list of measured and predicted phases of these elements, in the same method. Most of those were relaxed by a learned potential and then loosely by DFT, which in a few left the potential's cell as it was.", "In our tests the cohesive energies of 22 transition metals missed by 0.4 eV per atom on average, and a compound carries its elements' errors in proportion.", "The states at the Fermi level are averaged over about 0.1 eV.", "A label such as Pd1 counts that element's sites, in the structure's order.", "The formation energy is relative to fcc Pd (ferromagnetic in r²SCAN, unlike the real metal; the moments lower that metal by about 10 meV per Pd atom), grey Sn and diamond Si.", "Our list of phases has no other structure of this formula, so none was compared.", "r²SCAN puts grey tin, the reference for Sn, about 0.1 eV per atom too far below white tin, the metal (against the real difference in Mehl et al., arXiv:2010.07168). So a metal's formation energy can be about 0.1 eV too high for each Sn atom, as our fit to measured intermetallics also finds, with a wide scatter. That changes its energy above the hull only where elemental Sn is a competing phase."], "structure": {"cell": {"a": 3.485, "b": 6.246, "c": 6.262}, "sites": [["Pd", "2a", 0, 0.2088, 0], ["Pd", "2a", 0, 0.7795, 0.117], ["Sn", "2a", 0, 0.5519, 0.7347], ["Si", "2a", 0, 0.0645, 0.386]], "relaxed_in": "r²SCAN", "before_relaxation": {"source": "a calculated one from the Open Quantum Materials Database", "space_group": "Pmn2_1", "cell": {"a": 3.528, "b": 6.272, "c": 6.26}, "sites": [["Pd", "2a", 0, 0.2079, 0], ["Pd", "2a", 0, 0.778, 0.1201], ["Sn", "2a", 0, 0.5534, 0.7321], ["Si", "2a", 0, 0.065, 0.3896]]}}, "values": {"formation_energy_eV_per_atom": -0.487, "energy_above_hull_meV_per_atom": 25, "cohesive_energy_eV_per_atom": 4.52, "band_gap_eV": 0.0, "states_at_fermi_level_per_eV_per_atom": 0.26, "unenhanced_sommerfeld_coefficient_mJ_per_K2_per_mol_of_atoms": 0.6, "density_g_per_cm3": 8.76, "volume_Å3_per_atom": 17.04, "magnetic_order": "none", "formation_energy_with_spin_orbit_eV_per_atom": -0.483, "band_gap_with_spin_orbit_eV": 0.0, "states_at_fermi_level_with_spin_orbit_per_eV_per_atom": 0.26, "dimensions_of_bonding": 3, "is_polar": true, "nearest_neighbours_Å": {"Pd–Si": 2.45, "Pd–Sn": 2.71}, "neighbours": {"Pd1": "3 Si (2 at 2.54 and 1 at 2.58 Å), 3 Sn (1 at 2.71 and 2 at 2.73 Å) and 3 Pd (1 at 2.78 and 2 at 2.97 Å)", "Pd2": "3 Si (1 at 2.45 and 2 at 2.47 Å), 3 Pd (1 at 2.78 and 2 at 2.97 Å) and 3 Sn (1 at 2.78 and 2 at 2.80 Å)", "Sn": "6 Pd at 2.71 to 2.80 Å and 2 Si at 3.11 Å", "Si": "6 Pd at 2.45 to 2.58 Å and 2 Sn at 3.11 Å"}, "shortest_distances_of_other_pairs_Å": {"Sn–Sn": 3.49, "Si–Si": 3.49}, "lowest_mixture_of_other_formulas": [{"formula": "Pd2Si", "space_group": "P-62m", "share_of_atoms": 0.75, "formation_energy_eV_per_atom": -0.683, "structure_is_from": "the Materials Project"}, {"formula": "Sn", "share_of_atoms": 0.25}], "energy_above_that_mixture_meV_per_atom": 25}, "notes_on_the_results": {"notes": ["No lower state came from starting with parallel spins."]}, "run_times": {"relaxation_and_ground_state": ["The learned potential PET-MAD, first guess at the structure, which DFT may not use (8 atoms): 11 s on 4 vCPUs (AMD EPYC).", "r²SCAN single point, 5 runs (8 atoms): from 16 s (224 k-points, light settings) to 45 s (648 k-points) on 4 vCPUs (Intel Xeon), summing to 2.1 min.", "r²SCAN relaxation, 2 runs (8 atoms): 12 s (270 k-points, 6 steps) and 21 s (648 k-points, 4 steps) on 16 vCPUs.", "r²SCAN single point with band energies (8 atoms, 350 k-points, bands at 271 k-points): 9 s on 16 vCPUs (AMD EPYC).", "r²SCAN single point with density of states (8 atoms, 180 k-points, 1,440-point k-mesh for the density of states): 7 s on 16 vCPUs (AMD EPYC).", "r²SCAN+SOC single point with density of states (8 atoms, 180 k-points, 1,440-point k-mesh for the density of states): 24 s on 16 vCPUs (AMD EPYC).", "Together these used 29 vCPU-minutes."]}}